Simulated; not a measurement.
{"material": "amorphous SiO₂/largely crystalline HfO₂ with an oxide layer of 50% Mg and 50% W", "family": "dipole layers between amorphous silica and largely crystalline hafnia", "design": {"dopant": "Mg", "codopant": "W", "share": 50}, "added_cations_1e14_per_cm2": {"Mg": 3.63, "W": 3.63}, "method": "Learned potentials made this structure. NEP89 quenched the two films, and PET-MAD relaxed them, and then, with every mass set to 25 u, melted the middle of the stack at 5000 K, held it at 3200 K for 4.5 ps, cooled it to 1400 K in 9 ps and then to 100 K, and relaxed it. r²SCAN at 500 eV (PAW, Γ point, dipole correction) then relaxed it for up to 12 steps, towards 0.12 eV/Å. Atoms tagged 0 stayed where the potentials put them, and those tagged 2 moved as one body. The undoped stacks' and crystalline oxides' values were calculated beforehand in the DFT code, with the same PAW files. A threshold shift is the vacuum step of a blank, which is the same stack with a layer of HfO₂, less this stack's.", "check_against_measurements": "This method missed its check: for six elements, differences between mean shifts were 0.32 V off, where 0.25 was allowed and predicting no change gives 0.44. That supports a large change's direction, and not its size. The other quantities are unchecked. No measured shift was compared for W.", "limits": "There is no silicon channel, gate metal or fixed charge, and the layer was put at the interface by hand. The potentials have no explicit long-range electrostatics. PET-MAD's energies favour large dipoles more than r²SCAN's do, so it probably exaggerates differences between layers. The slab's free faces can set its gap. The melt's height is fixed by an assumed volume for each oxide, which the added thickness mostly repeats.", "note": "This is one small glass. Its step scatters from glass to glass by 0.6 to 1.2 V, depending on the layer, so only the mean of many is a prediction. A state's shares are as the DFT code divides it among the atoms, and another division would give other shares.", "zero_of_the_shifts": "The blank only adds HfO₂ to HfO₂, which should shift nothing, yet its vacuum step lies 0.26 ± 0.05 V from that of the stack with no layer, for an unknown cause. So the zero of these shifts is unsure by about that much, and those from the blank were mostly more negative than the measured ones. This layer's mean shift is negative from the blank and positive from the stack with no layer, so the calculation doesn't show which way it moves a threshold.", "threshold_shift_of_all_cells_V": {"mean": -0.218, "standard_error": 0.084, "cells": 128, "mean_from_the_stack_with_no_layer": 0.047}, "r2SCAN": {"vacuum_step_hafnia_less_silica_eV": -0.945, "slab_gap_eV": 3.375, "highest_filled_state_shares": {"Si": 0.03, "O": 0.96, "Hf": 0.01, "W": 0.01, "Mg": 0.0}, "lowest_empty_state_shares": {"Si": 0.0, "O": 0.4, "Hf": 0.03, "W": 0.56, "Mg": 0.01}, "threshold_shift_V": -0.921, "largest_force_left_eV_per_angstrom": 0.086, "dopants": {"Mg": {"effective_coordination_number": 4.07, "oxygen_bond_angstrom": 2.012, "share_of_its_oxygens_on_Si": 0.5, "share_of_its_oxygens_on_Hf": 0.14}, "W": {"effective_coordination_number": 4.45, "oxygen_bond_angstrom": 1.834, "share_of_its_oxygens_on_Si": 0.32, "share_of_its_oxygens_on_Hf": 0.37}}, "Si_O_Si_bridges": 42, "oxygens_on_one_Si": 12, "O_O_bonds": 0}, "structure_from_the_learned_potentials": {"cell_angstrom": [10.5, 10.5, 29.0], "elements": "Si O O O O Si O Si O O O O O O O O Si O O O O Si Si O Si Si Si Si O O O O O O O O O Si O O O Si Si O O O Si O Si Si Si Si O O Si O O O O O O O Si Si O O Si Si O Si O O O O O O O Hf O O O O O O Hf Hf Hf Hf Hf Hf Hf O O Hf Hf Hf Hf Hf Hf Hf Hf Hf Hf O O O O O Hf O O O Hf O O Hf O O O O O O O O O O O O O Hf O O Hf O O O O O Hf O O O O O O O W O O Mg O O O Mg W W O O Mg O O O O O Mg O O W", "tags": "000001100110010111111111100010001000000110111110011101001001010011111110221112121112121112222121111112212212211121221112221222122211222211122112111111111111111111111111", "positions_angstrom": [[9.438, 1.567, 7.136], [3.667, 6.087, 7.296], [10.252, 8.343, 5.516], [7.912, 2.169, 7.289], [0.241, 3.894, 8.417], [9.98, 7.822, 12.277], [8.743, 2.282, 12.121], [0.986, 3.529, 7.044], [6.335, 0.138, 7.051], [7.883, 3.822, 18.21], [5.601, 9.518, 10.159], [3.45, 8.221, 8.819], [4.907, 9.695, 5.159], [1.276, 1.967, 10.796], [9.073, 8.654, 8.015], [2.686, 6.189, 12.081], [7.925, 9.007, 13.77], [7.578, 0.682, 10.382], [0.931, 5.555, 10.267], [8.444, 7.706, 12.88], [3.258, 2.926, 12.144], [5.073, 8.652, 15.125], [8.612, 0.742, 11.616], [0.241, 8.99, 13.104], [10.177, 4.968, 9.451], [6.342, 1.71, 7.406], [2.511, 9.424, 8.229], [1.383, 8.343, 5.719], [9.001, 9.12, 14.989], [2.467, 2.821, 7.166], [5.47, 8.047, 7.099], [5.261, 2.635, 6.59], [1.544, 1.796, 13.629], [9.355, 0.16, 6.356], [1.267, 4.969, 6.37], [10.402, 2.577, 6.28], [9.43, 6.233, 8.756], [3.481, 10.419, 5.571], [10.253, 1.352, 8.53], [1.706, 10.275, 9.356], [5.339, 6.817, 9.448], [2.72, 5.62, 6.049], [1.687, 2.587, 12.264], [9.135, 4.234, 10.415], [5.715, 1.588, 8.903], [5.776, 7.313, 11.828], [1.301, 5.54, 11.841], [7.583, 8.795, 5.77], [6.082, 9.27, 6.235], [5.98, 0.628, 10.196], [6.116, 7.985, 10.422], [9.088, 7.706, 9.329], [2.229, 6.995, 5.285], [9.985, 0.208, 10.929], [9.071, 9.065, 6.426], [2.196, 9.582, 5.0], [1.097, 10.104, 15.515], [1.453, 8.596, 7.325], [3.56, 4.339, 5.383], [7.633, 7.864, 9.968], [3.37, 10.364, 7.211], [10.037, 7.984, 10.655], [4.518, 7.212, 8.108], [3.714, 2.834, 6.069], [7.975, 10.255, 12.742], [6.473, 8.619, 14.275], [10.41, 9.85, 14.49], [8.15, 3.708, 11.573], [0.911, 4.042, 12.395], [0.557, 0.835, 9.871], [5.149, 1.4, 11.347], [3.457, 1.497, 5.14], [0.32, 9.812, 21.973], [3.825, 2.038, 22.181], [5.996, 5.641, 15.378], [5.442, 0.681, 20.014], [5.571, 8.691, 20.302], [7.323, 0.566, 23.562], [5.679, 3.378, 20.134], [7.319, 9.812, 21.975], [5.364, 7.944, 16.564], [5.632, 5.962, 19.982], [2.077, 3.471, 20.353], [5.571, 6.973, 23.993], [7.372, 4.803, 19.908], [3.823, 0.564, 23.56], [9.152, 2.127, 18.579], [7.265, 10.169, 19.86], [1.828, 7.491, 18.492], [2.071, 8.403, 22.458], [9.072, 3.156, 22.477], [9.07, 4.53, 23.947], [2.073, 1.716, 23.997], [9.054, 7.479, 18.727], [5.572, 8.403, 22.457], [0.305, 10.082, 19.897], [2.01, 2.152, 18.645], [5.39, 2.049, 18.467], [5.608, 7.518, 18.543], [3.914, 4.747, 19.796], [3.765, 9.977, 19.847], [7.321, 5.822, 23.572], [3.821, 5.823, 23.571], [7.359, 8.696, 18.439], [9.071, 6.972, 23.993], [5.57, 9.777, 23.924], [9.569, 1.997, 16.516], [2.069, 4.53, 23.946], [5.573, 3.155, 22.478], [8.964, 6.016, 20.128], [4.212, 7.362, 14.483], [2.138, 0.706, 20.115], [0.321, 5.822, 23.57], [8.045, 4.782, 12.775], [3.82, 4.563, 21.992], [0.322, 0.566, 23.561], [9.1, 8.67, 20.349], [0.296, 3.732, 14.943], [1.947, 8.661, 20.296], [0.32, 4.564, 21.991], [5.571, 4.531, 23.946], [7.322, 4.565, 21.991], [8.4, 4.595, 15.552], [0.322, 2.041, 22.182], [9.074, 9.775, 23.926], [2.07, 6.972, 23.991], [3.759, 0.767, 18.055], [3.822, 7.286, 22.176], [0.321, 7.286, 22.174], [9.072, 8.402, 22.458], [0.377, 3.449, 18.436], [5.996, 3.219, 16.718], [2.074, 3.155, 22.477], [9.073, 1.715, 23.999], [7.321, 7.286, 22.175], [7.324, 2.041, 22.183], [7.326, 6.183, 17.897], [9.084, 3.427, 20.349], [0.336, 4.811, 19.844], [5.574, 1.715, 24.0], [2.073, 9.778, 23.926], [2.254, 5.927, 19.711], [0.157, 6.233, 18.329], [3.817, 9.811, 21.973], [4.26, 4.285, 10.068], [6.729, 3.417, 10.888], [7.027, 4.703, 16.604], [0.091, 6.348, 12.694], [3.732, 3.325, 18.41], [9.663, 4.819, 13.867], [5.198, 4.675, 12.565], [2.413, 7.01, 16.59], [0.186, 8.731, 18.329], [4.319, 6.093, 11.214], [4.886, 3.345, 11.389], [3.914, 6.198, 15.957], [3.358, 4.739, 15.296], [7.268, 1.184, 18.358], [2.882, 0.23, 16.11], [4.522, 5.784, 17.747], [9.031, 0.687, 20.104], [4.349, 10.03, 15.179], [9.861, 0.866, 14.202], [0.348, 0.939, 18.431], [6.489, 6.073, 13.279], [3.721, 8.433, 18.522], [1.891, 1.956, 16.458], [0.425, 2.03, 15.319]]}, "structure_after_r2SCAN": {"cell_angstrom": [10.5, 10.5, 29.0], "elements": "Si O O O O Si O Si O O O O O O O O Si O O O O Si Si O Si Si Si Si O O O O O O O O O Si O O O Si Si O O O Si O Si Si Si Si O O Si O O O O O O O Si Si O O Si Si O Si O O O O O O O Hf O O O O O O Hf Hf Hf Hf Hf Hf Hf O O Hf Hf Hf Hf Hf Hf Hf Hf Hf Hf O O O O O Hf O O O Hf O O Hf O O O O O O O O O O O O O Hf O O Hf O O O O O Hf O O O O O O O W O O Mg O O O Mg W W O O Mg O O O O O Mg O O W", "tags": "000001100110010111111111100010001000000110111110011101001001010011111110221112121112121112222121111112212212211121221112221222122211222211122112111111111111111111111111", "positions_angstrom": [[9.438, 1.567, 7.136], [3.667, 6.087, 7.296], [10.252, 8.343, 5.516], [7.912, 2.169, 7.289], [0.241, 3.894, 8.417], [10.123, 7.802, 12.185], [8.775, 2.275, 12.095], [0.986, 3.529, 7.044], [6.335, 0.138, 7.051], [7.986, 3.762, 18.018], [5.655, 9.523, 10.131], [3.45, 8.221, 8.819], [4.907, 9.695, 5.159], [1.358, 2.0, 10.683], [9.073, 8.654, 8.015], [2.802, 6.192, 12.014], [8.086, 8.973, 13.704], [7.687, 0.631, 10.318], [1.061, 5.607, 10.159], [8.598, 7.696, 12.789], [3.392, 2.901, 11.985], [5.21, 8.623, 14.967], [8.685, 0.737, 11.588], [0.429, 8.931, 13.006], [10.253, 5.009, 9.434], [6.342, 1.71, 7.406], [2.511, 9.424, 8.229], [1.383, 8.343, 5.719], [9.191, 9.072, 14.898], [2.467, 2.821, 7.166], [5.47, 8.047, 7.099], [5.261, 2.635, 6.59], [1.694, 1.776, 13.486], [9.355, 0.16, 6.356], [1.267, 4.969, 6.37], [10.402, 2.577, 6.28], [9.43, 6.233, 8.756], [3.481, 10.419, 5.571], [10.253, 1.352, 8.53], [1.721, 10.271, 9.346], [5.379, 6.834, 9.426], [2.72, 5.62, 6.049], [1.826, 2.593, 12.136], [9.303, 4.261, 10.466], [5.744, 1.585, 8.916], [5.846, 7.31, 11.8], [1.432, 5.537, 11.735], [7.583, 8.795, 5.77], [6.082, 9.27, 6.235], [6.082, 0.614, 10.19], [6.167, 7.994, 10.401], [9.124, 7.711, 9.316], [2.229, 6.995, 5.285], [10.08, 0.223, 10.944], [9.071, 9.065, 6.426], [2.196, 9.582, 5.0], [1.294, 10.058, 15.384], [1.453, 8.596, 7.325], [3.56, 4.339, 5.383], [7.688, 7.857, 9.985], [3.37, 10.364, 7.211], [10.138, 8.009, 10.574], [4.518, 7.212, 8.108], [3.714, 2.834, 6.069], [8.058, 10.24, 12.705], [6.654, 8.521, 14.204], [10.599, 9.797, 14.379], [8.239, 3.71, 11.525], [1.057, 4.041, 12.276], [0.596, 0.847, 9.843], [5.349, 1.401, 11.389], [3.457, 1.497, 5.14], [0.46, 9.784, 21.76], [3.964, 2.01, 21.968], [6.116, 5.611, 15.22], [5.581, 0.648, 19.809], [5.715, 8.663, 20.093], [7.463, 0.538, 23.348], [5.822, 3.34, 19.927], [7.458, 9.783, 21.761], [5.462, 7.894, 16.396], [5.761, 5.926, 19.799], [2.208, 3.436, 20.139], [5.71, 6.944, 23.779], [7.505, 4.766, 19.712], [3.962, 0.536, 23.347], [9.282, 2.08, 18.374], [7.405, 10.128, 19.644], [1.962, 7.444, 18.291], [2.211, 8.375, 22.244], [9.211, 3.128, 22.264], [9.209, 4.502, 23.733], [2.212, 1.688, 23.784], [9.194, 7.444, 18.52], [5.711, 8.374, 22.244], [0.444, 10.042, 19.687], [2.148, 2.119, 18.455], [5.541, 2.005, 18.263], [5.74, 7.472, 18.366], [4.051, 4.707, 19.59], [3.905, 9.944, 19.638], [7.46, 5.794, 23.358], [3.96, 5.795, 23.358], [7.49, 8.64, 18.231], [9.21, 6.943, 23.779], [5.709, 9.749, 23.711], [9.699, 1.928, 16.323], [2.209, 4.502, 23.733], [5.712, 3.126, 22.265], [9.093, 5.984, 19.911], [4.339, 7.351, 14.313], [2.286, 0.668, 19.914], [0.46, 5.794, 23.357], [8.122, 4.78, 12.725], [3.959, 4.534, 21.779], [0.462, 0.538, 23.347], [9.235, 8.637, 20.133], [0.427, 3.7, 14.789], [2.079, 8.622, 20.086], [0.46, 4.536, 21.778], [5.71, 4.502, 23.732], [7.461, 4.536, 21.778], [8.56, 4.597, 15.401], [0.461, 2.013, 21.968], [9.214, 9.747, 23.712], [2.21, 6.944, 23.777], [3.909, 0.72, 17.844], [3.961, 7.258, 21.962], [0.46, 7.257, 21.96], [9.211, 8.373, 22.244], [0.511, 3.415, 18.224], [6.139, 3.166, 16.493], [2.213, 3.126, 22.264], [9.212, 1.686, 23.786], [7.46, 7.257, 21.961], [7.463, 2.012, 21.97], [7.437, 6.12, 17.705], [9.225, 3.393, 20.134], [0.467, 4.771, 19.628], [5.714, 1.687, 23.786], [2.212, 9.749, 23.712], [2.391, 5.882, 19.498], [0.292, 6.189, 18.124], [3.956, 9.783, 21.759], [4.4, 4.274, 9.952], [6.868, 3.455, 10.736], [7.159, 4.656, 16.417], [0.205, 6.318, 12.58], [3.882, 3.274, 18.218], [9.792, 4.833, 13.756], [5.322, 4.658, 12.453], [2.52, 6.952, 16.384], [0.325, 8.686, 18.121], [4.429, 6.07, 11.165], [5.035, 3.337, 11.274], [4.044, 6.167, 15.774], [3.497, 4.714, 15.091], [7.406, 1.116, 18.14], [3.074, 0.24, 15.923], [4.638, 5.74, 17.562], [9.165, 0.649, 19.895], [4.54, 10.028, 14.991], [10.047, 0.795, 14.043], [0.49, 0.905, 18.239], [6.598, 6.061, 13.204], [3.855, 8.379, 18.339], [2.037, 1.945, 16.283], [0.576, 1.998, 15.151]]}, "run_times": ["melt and quench of 2 cells with the learned potential PET-MAD, 64 runs (168 atoms): 2,163 to 6,279 s each on 4 vCPUs (AMD EPYC, Intel Xeon).", "r²SCAN relaxation, 128 runs (168 atoms): 108 to 1,215 s each on 16 vCPUs (AMD EPYC, Intel Xeon).", "HSE06 single point, 4 runs (168 atoms): 489 to 774 s each on 16 vCPUs (AMD EPYC)."]}